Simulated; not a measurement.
{"formula": "Y2ZrCu", "space_group": "P4/mmm", "property": "relaxed structure and formation energy", "method": {"name": "r²SCAN", "program": "dft", "known_error": "On alloys and other crystals with few anions or none in our tests, it missed measured formation enthalpies by 0.05 eV per atom and volumes by 1.5% on average. Its competing phases and elements may have used any of our builds. Put on one zero, their energies agreed within 0.13 meV per atom in nine of ten, but about one magnetic run in fifty ended in another state."}, "notes": ["A learned potential took the relaxation's first steps, and DFT finished it. No distortion of lower symmetry was looked for, except any that an order of spins or orbitals brings, so the crystal may be unstable against one.", "The hull is built from a list of measured and predicted phases of these elements, in the same method. Most of those were relaxed by a learned potential and then loosely by DFT, which in a few left the potential's cell as it was.", "In our tests the cohesive energies of 22 transition metals missed by 0.4 eV per atom on average, and a compound carries its elements' errors in proportion.", "The states at the Fermi level are averaged over about 0.1 eV.", "The formation energy is relative to hcp Y (ferromagnetic in r²SCAN, unlike the real metal; the moments lower that metal by about 40 meV per Y atom), ω-Zr (lower in r²SCAN than its usual form) and fcc Cu.", "Our list of phases has no other structure of this formula, so none was compared."], "caution": "Some of these results are doubtful; see the notes after them.", "structure": {"cell": {"a": 3.394, "c": 8.368}, "sites": [["Y", "2g", 0, 0, 0.2853], ["Zr", "1c", 0.5, 0.5, 0], ["Cu", "1d", 0.5, 0.5, 0.5]], "relaxed_in": "r²SCAN", "before_relaxation": {"source": "a calculated one from the Alexandria database", "space_group": "P4/mmm", "cell": {"a": 3.407, "c": 8.339}, "sites": [["Y", "2g", 0, 0, 0.2815], ["Zr", "1c", 0.5, 0.5, 0], ["Cu", "1d", 0.5, 0.5, 0.5]]}}, "values": {"formation_energy_eV_per_atom": -0.023, "energy_above_hull_meV_per_atom": 98, "cohesive_energy_eV_per_atom": 4.48, "band_gap_eV": 0.0, "states_at_fermi_level_per_eV_per_atom": 0.88, "unenhanced_sommerfeld_coefficient_mJ_per_K2_per_mol_of_atoms": 2.06, "density_g_per_cm3": 5.73, "volume_Å3_per_atom": 24.1, "magnetic_order": "antiferromagnetic", "kind_of_order_is_decided_in_this_method": false, "net_moment_μB_per_formula_unit": 0.0, "dimensions_of_bonding": 3, "is_polar": false, "nearest_neighbours_Å": {"Y–Cu": 3.0, "Y–Zr": 3.39}, "neighbours": {"Y": "4 Cu at 3.00 Å, 4 Zr at 3.39 Å and 5 Y (4 at 3.39 and 1 at 3.59 Å)", "Zr": "8 Y at 3.39 Å and 4 Zr at 3.39 Å [cuboctahedron]", "Cu": "8 Y at 3.00 Å and 4 Cu at 3.39 Å"}, "lowest_mixture_of_other_formulas": [{"formula": "YCu", "space_group": "Pnma", "share_of_atoms": 0.5, "formation_energy_eV_per_atom": -0.242, "structure_is_from": "the Materials Project"}, {"formula": "Y", "share_of_atoms": 0.25}, {"formula": "Zr", "share_of_atoms": 0.25}], "energy_above_that_mixture_meV_per_atom": 98}, "notes_on_the_results": {"notes": ["The magnetic order is undecided, since the lowest states are too close to rank with confidence. DFT often gives a metal weak moments that the real one lacks, so this one's may not be real."]}, "run_times": {"relaxation_and_ground_state": ["The learned potential PET-MAD, first guess at the structure, which DFT may not use (4 atoms): 11 s on 4 vCPUs (AMD EPYC).", "r²SCAN single point, 13 runs: from 3 s (4 atoms, 512 k-points, light settings) to 17 s (8 atoms, 192 k-points, spin-polarised, light settings) on 4 vCPUs (AMD EPYC), summing to 1.9 min.", "r²SCAN single point (8 atoms, 1,176 k-points, spin-polarised): 30 s on 16 vCPUs (Intel Xeon).", "r²SCAN relaxation (4 atoms, 384 k-points, 5 steps): 8 s on 4 vCPUs (AMD EPYC).", "r²SCAN relaxation, 2 runs (4 atoms, 4 steps): 12 s (2,250 k-points) and 23 s (2,352 k-points) on 16 vCPUs (Intel Xeon).", "r²SCAN single point with band energies (8 atoms, 1,176 k-points, bands at 126 k-points, spin-polarised): 28 s on 16 vCPUs (Intel Xeon).", "Together these used 34 vCPU-minutes."]}}